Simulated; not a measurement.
{"formula": "SrCa2O3", "space_group": "P-3m1", "property": "point defect", "of": {"defect": "La on Sr's site"}, "method": {"name": "r²SCAN supercell at one k-point, searched from several starting structures in PBEsol, corrected for its size, and set against HSE06's band edges", "program": "VASP 6.6.1, with our DFT code for the band edges and the permittivity, and pydefect 0.10.1 for the correction"}, "notes": ["Charges from +1 to −1 were calculated, in a supercell of 54 atoms whose images lie 10.4 Å apart. There, at one mean-value k-point, away from Γ, VASP relaxed nine defect structures with PBEsol, and then, with r²SCAN, the best at each charge that the defect held. A relaxation stops, often at its first step in the second functional, once it is predicted to gain under 4 meV more in the first or 8 meV in the second, and that gain is counted. One that runs out of steps may have up to 50 meV left. The size correction (after Kumagai and Oba) uses a static permittivity of 15.2 to 15.3 by axis.", "The remaining notes are on the crystal's structure and ground state.", "The gap in r²SCAN is typically 20 to 30% too narrow, by our tests."], "caution": "Some of these results are doubtful; see the notes after them.", "values": {"host_band_gap_eV": 5.0, "stable_charges": [1, 0], "transition_levels": [{"charges": "+1/0", "above_valence_band_eV": 4.97, "below_conduction_band_eV": 0.03, "kind": "shallow donor"}], "formation_energy_with_fermi_level_at_valence_band_top_eV": {"+1": -3.84, "0": 1.13}, "formation_energy_with_fermi_level_in_mid_gap_eV": -1.34, "growth_for_these_energies": {"favours_the_defect": "most", "chemical_potentials_from_elements_at_0_K_eV": {"La": -0.28, "Sr": 0.0}, "in_equilibrium_with": ["the phases into which the crystal would decompose, in its place", "elemental Sr", "solid SrO from the Materials Project", "solid La₂O₃ from the Materials Project"]}}, "structure": {"cell": {"a": 3.474, "c": 8.536}, "sites": [["Sr", "1a", 0, 0, 0], ["Ca", "2d", "1/3", "2/3", 0.3401], ["O", "1b", 0, 0, 0.5], ["O", "2d", "1/3", "2/3", 0.8198]], "relaxed_in": "r²SCAN", "starting_structure": "a calculated one from the Open Quantum Materials Database"}, "ground_state": {"method": "r²SCAN", "program": "our DFT code", "energy_above_hull_meV_per_atom": 25, "magnetic_order": "none"}, "notes_on_the_results": {"notes": ["Aligned by the mean electrostatic potential, HSE06's valence-band top lies 0.73 eV below r²SCAN's, and its conduction-band bottom 0.35 eV above r²SCAN's, whose gap is 3.92 eV with the supercell's settings. Unless it is said below, a deep level stays put while those edges move, so its depth changes by that edge's shift.", "The level (+1/0) is shallow: no deeper state of its electron was found by a search that began in PBEsol, and a hydrogen-like model with a calculated band mass of 0.55 free-electron masses binds it by roughly 0.032 eV.", "At a charge of +1, it has 6 O at 2.44 Å, where Sr had 6 O at 2.53 Å.", "These energies put the crystal 25 meV per atom above its competing phases of other formulas, which is within the functional's error, so it is taken as level with them, which narrows the chemical potentials' range or fixes them.", "Where La has a partly filled d or f shell, its levels are less sure, since r²SCAN misplaces such a shell. At a charge of −1 the extra electrons spread widely from each of the search's usual starting structures that settled in PBEsol, whose conduction band lies too low. So three distorted starting structures were relaxed again at a k-point where that band lies 0.56 eV higher. None gave a settled structure with those electrons localised in the gap. A DX centre isn't ruled out.", "O₂ is taken as no richer than at 1000 K and 1 bar, and all else is at 0 K. With the Fermi level less than 3.84 eV above the valence-band top its energy is below zero, so it would form until it had pushed the Fermi level back.", "Only the nearest neighbours are listed, so longer bonds may be left out. HSE06 often makes so wide a gap too narrow, by a few tenths of an eV or, in the widest, by over 2 eV, so levels may lie further from one edge or both than is given, and one just inside the true gap may be missed. The edges' error also passes into the formation energies of charged states, and of those with a shallow or localised carrier."], "on_the_method": {"known_error": "Twenty donors' levels were 0.15 eV from measured ones on average, but the seven deeper than 0.1 eV were 0.4 off and the worst 1.4; formation energies were 0.5 eV off for Schottky and Frenkel pairs, nearly all in halides, and a like calculation of neutral oxygen vacancies was 0.8 eV off."}}, "run_times": {"this_property": ["Our DFT code, r²SCAN single point (6 atoms, 144 k-points): 4 s on 4 vCPUs (AMD EPYC).", "Our DFT code, HSE06 single point with band energies (6 atoms, 81 k-points, bands at 1 k-point): 15 s on 16 vCPUs (AMD EPYC).", "Our DFT code, r²SCAN single point with band energies (6 atoms, 243 k-points, bands at 4 k-points): 5 s on 4 vCPUs (AMD EPYC).", "Our DFT code, r²SCAN DFPT Γ-point phonons, permittivity and Born charges with their ground state (6 atoms, 144 k-points, further k-points of its own for the field's response): 31 s on 4 vCPUs (AMD EPYC).", "pydefect, finite-size charge corrections, 8 runs: 2 s each on 4 vCPUs (AMD EPYC), summing to 16 s.", "Its runs, timed or not, include those on the perfect crystal, and any on an element, but not those behind its hull of competing phases."]}}